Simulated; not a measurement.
{"material": "A free film of polar orthorhombic (Pca2₁) Hf0.5Zr0.5O2 with (010) faces, 6 layers of cations thick, at its crystal's own lattice, with 2 × (HCl taken up) on each face of the cell", "series": ["A free film of polar orthorhombic (Pca2₁) Hf0.5Zr0.5O2 with (010) faces, 6 layers of cations thick, at its crystal's own lattice, with both faces ended alike. What changes is the ending.", "A free film of a compound in the phase polar orthorhombic (Pca2₁) with (010) faces, 6 layers of cations thick, at its crystal's own lattice, with 2 × (HCl taken up) on each face of the cell. What changes is the compound.", "A free film of Hf0.5Zr0.5O2 with faces that come from the fluorite cube's {100}, 6 layers of cations thick, at its crystal's own lattice, with 2 × (HCl taken up) on each face of the cell. What changes is the phase and its face.", "A free film of polar orthorhombic (Pca2₁) Hf0.5Zr0.5O2 with (010) faces, 6 layers of cations thick, at its crystal's own lattice, with n × (HCl taken up) on each face of the cell. What changes is the number n."], "method": "Plane-wave PAW DFT in VASP 6.6.1, with static nuclei and a 600 eV cutoff, on a neutral periodic film of Zr6Hf6O24Cl4H4 with 14 Å of vacuum and a dipole correction. It was cut from the crystal's r²SCAN+rVV10 structure (indexed on a cell of 5.248, 5.039 and 5.061 Å at 90.0°, 90.2° and 90.0°), with a face of 5.061 × 5.248 Å at 90.2°. Hf and Zr fill alternate planes, which cross the film. Energies are on a 2×2 k-mesh that is shifted off Γ. Levels are on a 2×2 one with Γ, which can miss a band's edge, and so are HSE06's energies, as differences from r²SCAN+rVV10's. One-shot HSE06 is HSE06's energy and levels on r²SCAN+rVV10's orbitals, without self-consistency. There is no vibrational energy, substrate or electrode. The learned potential PET-MAD, with an electrostatic term of ours, relaxed 513 arrangements of a face on 1 cut of the crystal, with the inside held, and then 26 whole films. With its steps, r²SCAN+rVV10 relaxed 2 structures, and this is the lowest that keeps the phase. The others ended +0.15 eV from it. No larger cell was searched, and no other phase unless the film fell into it. Every atom was free, with no symmetry. The other functionals' values are single points on that structure and on its crystal's. By our own marks, a film keeps its phase if at most a twentieth of its middle layers' bonds break, as few are new, and as vectors they lie within 0.35 Å of the crystal's on average. A bond that moves by over 1.2 Å counts as broken.", "known_errors": ["We have no measured energy for this sort of ending.", "The crystals' ionisation energies in HSE06, one-shot or self-consistent, against 9 from photoemission on oxides and GaN: 7% off on average (our mark is 10%), and 3 are too large in size; the changes between them are 71% off (mark 50%), and 24 of 27 go the right way. This missed our marks.", "A search with twice the effort, from another seed, found a lower form, by over 0.02 J/m², in 3 of 34 films with an ending or moved ions that keep their phase. The largest gain was 0.09 J/m², or 8% of their mean surface energy.", "The records give the forms so found, but a film with no such start may have missed as much.", "With hydrogen on the faces, the levels depend on which of several nearly tied arrangements is lowest. In 33 of our first 94 watered films with several forms, those within 0.1 eV of each other differed by over 0.5 eV in the vacuum's step, and by up to 1.9 eV, or 30% of an ionisation energy.", "In PBEsol, Quantum ESPRESSO's energies for each area differ from VASP's by 1.1% on average, in 82 of our bare films.", "On average over the 306 of our bare Hf0.5Zr0.5O2 films that had both, one-shot HSE06 differs from self-consistent HSE06 by 0.2% in the energy for each area, +0.05 eV (+0.6%) in the ionisation energy and +0.13 eV (+2.4%) in the gap."], "doubts": ["Some of these results are doubtful; see the notes after them."], "thickness_at_the_crystal's_density_nm": 1.51, "r²SCAN+rVV10_phase": "Of the 40 bonds that its middle has as cut, it has broken 0, and it has made 0 new. As vectors they lie 0.04 Å from the crystal's. The coordination there is 6.8. So it keeps its phase.", "energies": {"about": "The film's energy over that of its crystal and the gases, for the area of its two faces, so it's their mean. The cell takes up 4 HCl, as free molecules at 0 K.", "surface_energy_J_per_m2": {"r²SCAN+rVV10": -0.283, "r²SCAN": -0.252, "PBEsol": -0.29, "LDA": -0.562, "one-shot HSE06": -0.163, "HSE06": -0.168}, "the_compound's_usual_phase": "monoclinic (P2₁/c)", "the_film's_energy_over_that_phase's_crystal_and_the_gases_meV_per_cation": {"r²SCAN+rVV10": -39.6, "r²SCAN": -15.1, "PBEsol": -25.0, "LDA": -112.1, "one-shot HSE06": 21.0, "HSE06": 20.0}, "its_own_crystal's_part_of_that_meV_per_cation": {"r²SCAN+rVV10": 38.7, "r²SCAN": 54.6, "PBEsol": 55.2, "LDA": 43.3, "one-shot HSE06": 66.1, "HSE06": 66.5}, "coverage": "7.53 × (HCl taken up) per nm²", "energy_of_the_change_from_the_bare_film_eV": {"for": "each (HCl taken up)", "r²SCAN+rVV10": -2.06, "r²SCAN": -1.835, "PBEsol": -1.737, "LDA": -2.144, "one-shot HSE06": -1.655, "HSE06": -1.655, "methods_agree_on_the_sign": "yes"}}, "r²SCAN+rVV10_stress": {"about": "The film's stress beyond its crystal's, as the mean of its two faces. It's positive where a face would shrink, and x is along the cell's first axis.", "surface_stress_N_per_m": {"xx": -1.81, "yy": -2.15, "xy": -0.13}}, "r²SCAN+rVV10_polarisation": {"cations'_mean_shift_against_the_anions_along_x_y_and_the_normal_A": {"in_the_crystal": [-0.288, 0.015, 0.0], "in_the_film's_middle": [-0.303, 0.014, 0.0]}, "about_that_shift": "The film's is the crystal's, plus the mean change in each middle cation's offset from the centre of the 8 anions that are its nearest in the unstrained crystal.", "that_shift_in_the_middle_along_the_crystal's_as_percent_of_it": 105}, "levels_eV": {"the_top's_vacuum_over_the_bottom's": {"r²SCAN+rVV10": 0.01, "r²SCAN": 0.01, "PBEsol": 0.0, "LDA": 0.0, "HSE06": 0.01}, "about_the_edges": "Against the vacuum beside each face. The film's own edges are its last filled and first empty levels, wherever in the film they lie. The crystal's edges are those of the bulk, placed by the mean potential at the middle layers' cations, so they leave out surface states and confinement.", "the_film's_own_edges": {"r²SCAN+rVV10": {"top": {"ionisation_energy": 8.06, "electron_affinity": 4.21}, "bottom": {"ionisation_energy": 8.05, "electron_affinity": 4.2}, "gap": 3.85}, "one-shot HSE06": {"top": {"ionisation_energy": 8.68, "electron_affinity": 3.73}, "bottom": {"ionisation_energy": 8.68, "electron_affinity": 3.73}, "gap": 4.95}, "HSE06": {"top": {"ionisation_energy": 8.64, "electron_affinity": 3.85}, "bottom": {"ionisation_energy": 8.63, "electron_affinity": 3.85}, "gap": 4.79}}, "the_crystal's_edges": {"r²SCAN+rVV10": {"top": {"ionisation_energy": 8.73, "electron_affinity": 4.16}, "bottom": {"ionisation_energy": 8.73, "electron_affinity": 4.15}, "gap": 4.57}, "one-shot HSE06": {"top": {"ionisation_energy": 9.49, "electron_affinity": 3.69}, "bottom": {"ionisation_energy": 9.48, "electron_affinity": 3.68}, "gap": 5.8}, "HSE06": {"top": {"ionisation_energy": 9.52, "electron_affinity": 3.81}, "bottom": {"ionisation_energy": 9.52, "electron_affinity": 3.81}, "gap": 5.71}}, "change_in_the_crystal's_ionisation_energy_from_the_bare_film_as_the_faces'_mean": {"r²SCAN+rVV10": 1.01, "one-shot HSE06": 1.0, "HSE06": 1.05, "methods_agree_on_the_sign": "yes"}}, "r²SCAN+rVV10_structure": {"about": "Coordinations are Hoppe's effective ones, with their weighted bond lengths. An anion's charge is Bader's, with its hydrogens'. A face's anions are those down to 1.2 Å under its outer layer of cations.", "space_group_within_0.05_A": "Pc", "its_cut_leaves_two_like_faces": true, "the_crystal": {"coordination": 6.8, "bond_A": 2.139, "bader_charge_e": 2.67, "anions": ["4 O on 3 cations at 2.11 Å, -1.33 e", "4 O on 4 cations at 2.18 Å, -1.34 e"]}, "layers_of_cations_from_the_top": {"coordination": [6.7, 6.8, 6.8, 6.8, 6.8, 6.7], "bond_A": [2.216, 2.138, 2.141, 2.141, 2.139, 2.216], "bader_charge_e": [2.62, 2.67, 2.67, 2.67, 2.67, 2.62]}, "spacings_between_them_A": [2.299, 2.695, 2.333, 2.695, 2.299], "their_changes_from_the_crystal's_percent": [-1.9, 0.0, -0.5, 0.0, -1.9], "each_face's_anions_and_any_foreign_ones_inside": {"top": ["2 Cl on 1 cation at 2.40 Å, -0.63 e", "2 O on 4 cations at 2.18 Å, -1.34 e", "2 OH on 2 cations at 2.16 Å, -0.67 e"], "bottom": ["2 Cl on 1 cation at 2.40 Å, -0.63 e", "2 O on 4 cations at 2.18 Å, -1.34 e", "2 OH on 2 cations at 2.16 Å, -0.67 e"]}, "cell_A": [[5.061, 0.0, 0.0], [-0.019, 5.248, 0.0], [0.0, 0.0, 31.0]], "fractional_positions": {"Cl": "0.8145 0.0547 0.7743; 0.3168 0.4313 0.7720; 0.3167 0.9314 0.2280; 0.8144 0.5549 0.2257", "H": "0.2918 0.9400 0.7527; 0.7959 0.5539 0.7523; 0.7957 0.0541 0.2477; 0.2916 0.4401 0.2473", "O": "0.3274 0.8995 0.7228; 0.8318 0.5954 0.7224; 0.4878 0.2683 0.6691; 0.9912 0.2332 0.6691; 0.9882 0.7565 0.6544; 0.4854 0.7458 0.6544; 0.6120 0.1235 0.5941; 0.1146 0.3687 0.5932; 0.1153 0.8685 0.5690; 0.6125 0.6239 0.5682; 0.4919 0.2645 0.5068; 0.9954 0.2373 0.5068; 0.9954 0.7373 0.4932; 0.4919 0.7645 0.4932; 0.6124 0.1241 0.4318; 0.1152 0.3686 0.4310; 0.1145 0.8688 0.4068; 0.6119 0.6236 0.4059; 0.4853 0.2459 0.3456; 0.9881 0.2566 0.3456; 0.9911 0.7334 0.3309; 0.4876 0.7685 0.3309; 0.8316 0.0956 0.2776; 0.3273 0.3996 0.2772", "Zr": "0.7306 0.9688 0.6993; 0.7410 0.4686 0.6244; 0.7439 0.9686 0.5378; 0.7438 0.4686 0.4622; 0.7409 0.9688 0.3756; 0.7304 0.4690 0.3007", "Hf": "0.2288 0.5335 0.6982; 0.2417 0.0337 0.6247; 0.2438 0.5339 0.5375; 0.2437 0.0340 0.4626; 0.2416 0.5338 0.3753; 0.2287 0.0337 0.3018"}}, "notes_on_the_results": {"doubts": ["The bare film that its change counts from is only metastable, 0.40 J/m² over one that has left the phase, in r²SCAN+rVV10."]}, "run_times": ["a crystal's r²SCAN+rVV10 relaxation in VASP, with steps from PET-MAD, 2 runs (12 atoms): 255 to 281 s each on 16 vCPUs (AMD EPYC, Intel Xeon).", "a search of the faces with the learned potential PET-MAD, 5 runs (36 to 44 atoms): 147 to 233 s each on 16 vCPUs (AMD EPYC, Intel Xeon).", "a film's r²SCAN+rVV10 relaxation in VASP, with steps from PET-MAD, 7 runs (36 to 44 atoms): 387 to 1,579 s each on 16 vCPUs (AMD EPYC, Intel Xeon).", "relaxations with the learned potential PET-MAD, 8 runs (36 to 44 atoms): 29 to 117 s each on 8 vCPUs (AMD EPYC, Intel Xeon).", "a film's single points in VASP, in r²SCAN+rVV10, r²SCAN, PBEsol and the LDA, with Bader's charges by critic2, 2 runs (36 to 44 atoms): 504 to 790 s each on 16 vCPUs (Intel Xeon).", "a film's one-shot HSE06 single point in VASP, after one in r²SCAN+rVV10, 2 runs (36 to 44 atoms): 392 to 480 s each on 16 vCPUs (AMD EPYC).", "a film's HSE06 single point in VASP, after one in r²SCAN+rVV10, 2 runs (36 to 44 atoms): 1,589 to 3,477 s each on 32 vCPUs (AMD EPYC, Intel Xeon).", "a crystal's single points in VASP, in r²SCAN+rVV10, r²SCAN, PBEsol and the LDA, with Bader's charges by critic2 (12 atoms): 218 s on 8 vCPUs (AMD EPYC).", "a crystal's one-shot HSE06 single point in VASP, after one in r²SCAN+rVV10, 3 runs (12 atoms): 122 to 210 s each on 8 vCPUs (AMD EPYC).", "a crystal's HSE06 single point in VASP, after one in r²SCAN+rVV10 (12 atoms): 890 s on 16 vCPUs (AMD EPYC).", "a crystal's single points in VASP, in r²SCAN+rVV10, r²SCAN, PBEsol and the LDA, with Bader's charges by critic2, 2 runs (12 atoms): 169 to 322 s each on 16 vCPUs (AMD EPYC).", "a crystal's HSE06 single point in VASP, after one in r²SCAN+rVV10, 2 runs (12 atoms): 929 to 1,161 s each on 32 vCPUs (AMD EPYC).", "a molecule's r²SCAN+rVV10 relaxation in VASP, and its single points in the other functionals (2 atoms): 239 s on 16 vCPUs (AMD EPYC)."]}